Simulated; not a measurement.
{"formula": "KCuZrF7", "space_group": "Cmcm", "property": "electric field gradients and quadrupole couplings", "method": {"name": "r²SCAN+U (U = 3 eV on Cu)", "program": "dft", "known_error": "In our tests on 74 crystals, none a known magnet or with a U, 83 quadrupole couplings lay typically 10% from the measured ones, but small ones can be far off, and in four salts with nearly degenerate d orbitals Fe's Mössbauer splittings were mostly 1.6 to 3 times too large."}, "notes": ["The gradients are for atoms at rest. Vzz is the tensor's principal value of largest size. A coupling is the size of eQVzz/h, for the isotope's tabulated quadrupole moment Q (Stone, IAEA, INDC(NDS)-0833, 2021). A site's number counts its element's sites in the structure's order.", "The gradients are those of the magnetic state, whose order, uneven filling of the orbitals or slight distortion can give a site a gradient or an asymmetry that the structure's symmetry forbids. Where it makes a site's atoms differ, the largest is given. An NQR line leaves out the hyperfine field of that order, which would split it.", "The remaining notes are on the crystal's structure and ground state.", "In our tests on five chlorides and bromides, the gap in r²SCAN with a U was up to 1.5 eV too narrow. We have tested no fluoride, whose gap may be several eV too narrow.", "r²SCAN+U can choose the wrong magnetic order, or give one to a crystal that really has none."], "caution": "The crystal's structure or ground state is in some doubt; see the notes after the results.", "structure": {"cell": {"a": 8.272, "b": 12.761, "c": 10.089}, "sites": [["K", "8g", 0.2378, 0.0995, 0.25], ["Cu", "8f", 0, 0.1346, 0.5709], ["Zr", "8f", 0, 0.3658, 0.069], ["F", "4a", 0, 0, 0], ["F", "4c", 0, 0.9212, 0.25], ["F", "8f", 0, 0.2058, 0.1116], ["F", "8f", 0, 0.2776, 0.6147], ["F", "8f", 0, 0.4744, 0.6133], ["F", "8g", 0.1415, 0.365, 0.25], ["F", "16h", 0.2333, 0.373, 0.0136]], "relaxed_in": "r²SCAN+U (U = 3 eV on Cu)", "starting_structure": "a measured one from the Crystallography Open Database"}, "values": {"sites": {"K": {"Vzz_1e21_V_per_m2": 2.12, "asymmetry": 0.46, "isotope": "39K", "quadrupole_coupling_size_MHz": 3.09, "highest_NQR_line_MHz": 1.6}, "Cu": {"Vzz_1e21_V_per_m2": -22.2, "asymmetry": 0.69, "Vzz_axis": "along a", "isotope": "63Cu", "quadrupole_coupling_size_MHz": 118, "highest_NQR_line_MHz": 63.4}, "Zr": {"Vzz_1e21_V_per_m2": -8.51, "asymmetry": 0.55, "isotope": "91Zr", "quadrupole_coupling_size_MHz": 36.2, "highest_NQR_line_MHz": 10.3}, "F1": {"Vzz_1e21_V_per_m2": 16.3, "asymmetry": 0.12}, "F2": {"Vzz_1e21_V_per_m2": 11.6, "asymmetry": 0.35}, "F3": {"Vzz_1e21_V_per_m2": 4.84, "asymmetry": 0.76}, "F4": {"Vzz_1e21_V_per_m2": 7.86, "asymmetry": 0.7}, "F5": {"Vzz_1e21_V_per_m2": 5.36, "asymmetry": 0.19}, "F6": {"Vzz_1e21_V_per_m2": 5.4, "asymmetry": 0.12}, "F7": {"Vzz_1e21_V_per_m2": 5.92, "asymmetry": 0.32}}}, "ground_state": {"method": "r²SCAN+U", "program": "dft", "energy_above_hull_meV_per_atom": 4, "magnetic_order": "antiferromagnetic"}, "notes_on_the_results": {"notes": ["By Löwdin's projections, Cu's d orbitals hold 9.14 electrons, and dxy + dx²−y² − (dxz + dyz)/2 − dz² is −0.74, with z along the axis of Vzz. These counts move charge from anions to cations, so they compare only between sites with like neighbours, and to about 0.03 electron. A positive imbalance makes Vzz more positive, but uneven p orbitals, which aren't counted, often outweigh it.", "The remaining notes are on the crystal's structure and ground state.", "The electrons with a U may settle in several states, and this is the lowest that a search found in this cell."]}, "run_times": {"this_property": ["r²SCAN+U single point with electric field gradients (40 atoms, 96 k-points, spin-polarised): 2.2 min on 16 vCPUs (AMD EPYC).", "r²SCAN+U single point (40 atoms, 96 k-points, spin-polarised): 2.2 min on 16 vCPUs (AMD EPYC).", "Together these used 71 vCPU-minutes."]}}